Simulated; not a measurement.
{"formula": "TaRh2Ir8", "space_group": "C2/m", "property": "orbital make-up of the electronic states", "method": {"name": "r²SCAN, with Löwdin's projections of the states", "program": "our DFT code", "known_error": "In our tests on 61 crystals, our DFT code and VASP agreed within 0.05 eV on a centre and 1 point on a share nine times in ten, but another choice of orbitals often changes a share by 10 to 60% of itself, and typically moves a centre by 0.1 eV, or by 0.3 for an early metal's d and 0.7 for a metal's p."}, "notes": ["Our DFT code projects the states on free atoms' orbitals, made orthogonal by Löwdin's method, and our own script averages over energy, so counts and shares are approximate.", "A shell's centre is the mean energy of the middle 80% of its filled states, over all its element's atoms, and its marks are the means around their 10% and 90% points. Its count includes its share of the bonds, so a formally empty shell has one too.", "Energies are from the Fermi level, and states are counted down to −12 eV, or −17 for Ta 5d. A shell may have gaps between its marks, so its centre is a mean and needn't be a level. Weight in a distant band can pull a mark far out, and the centre too.", "Densities of states are of both spins, and are converged to about 5%, except beside narrow peaks and in dips. Those at the Fermi level are averaged over about 0.1 eV, so beside a steep edge they take in its tail.", "The rest of the states lies in shells that aren't named, such as most elements' outer s, or in no orbital, as between the atoms. Most metals' empty p shells aren't projected on, so their neighbours' counts and shares take in part of that weight.", "These states are calculated without spin–orbit coupling, which would split Ir 5d and Ta 5d."], "structure": {"cell": {"a": 13.91, "b": 3.861, "c": 6.108, "beta": 105.31}, "sites": [["Ta", "2a", 0, 0, 0], ["Rh", "4i", 0.2755, 0, 0.3647], ["Ir", "4i", 0.092, 0, 0.4509], ["Ir", "4i", 0.183, 0, 0.9129], ["Ir", "4i", 0.3645, 0, 0.8178], ["Ir", "4i", 0.4555, 0, 0.274]], "relaxed_in": "r²SCAN", "starting_structure": "a calculated one from the Alexandria database"}, "values": {"filled_shells": {"Ta 5d": {"electrons_per_atom": 3.9, "centre_eV": -3.84, "lower_mark_eV": -6.8, "upper_mark_eV": -0.9}, "Rh 4d": {"electrons_per_atom": 8.2, "centre_eV": -3.19, "lower_mark_eV": -6.1, "upper_mark_eV": -0.7}, "Ir 5d": {"electrons_per_atom": 7.8, "centre_eV": -3.7, "lower_mark_eV": -6.5, "upper_mark_eV": -0.9}}, "states_at_the_fermi_level_per_eV_per_atom": 0.89, "mean_states_per_eV_per_atom_in_ranges_from_the_fermi_level": {"−1.5 to 0 eV": 0.99, "−0.3 to 0 eV": 0.88, "0 to 0.3 eV": 0.86, "0 to 1.5 eV": 0.85}, "shares_at_the_fermi_level_percent": {"Ir 5d": 68, "Rh 4d": 23, "Ta 5d": 4, "the rest": 6}, "states_at_the_fermi_level_per_eV_per_atom_of_its_element": {"Ta 5d": 0.37, "Rh 4d": 1.11, "Ir 5d": 0.83}}, "ground_state": {"method": "r²SCAN", "program": "our DFT code", "energy_above_hull_meV_per_atom": 58, "magnetic_order": "none"}, "notes_on_the_results": {"notes": ["Within 1.5 eV of the Fermi level the density of states, per eV and atom and averaged over about 0.1 eV, is highest (1.23) at the lower end of that range. Within 1.5 eV of the Fermi level it is lowest (0.61) at the upper end of that range."]}, "run_times": {"this_property": ["Our DFT code, r²SCAN single point with density of states (11 atoms, 600 k-points, 3,564-point k-mesh for the density of states): 2.2 min on 16 vCPUs (Intel Xeon)."]}}